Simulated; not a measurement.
{"formula": "Y3RhIr2Sn3", "space_group": "P-62m", "property": "Mössbauer parameters", "of": {"nucleus": "193Ir"}, "method": {"name": "r²SCAN", "program": "dft", "known_error": "These runs use's own PAW data, which differ from the ground state's."}, "notes": ["Spin–orbit coupling is left out, which can move the gradients at and beside Ir and Sn. In our tests it moved some heavy elements' by next to nothing, and Bi's in Bi₂Se₃ by over half."], "values": {"sites": {"Ir": {"isomer_shift_mm_per_s": 0.87, "quadrupole_splitting_mm_per_s": 6.9, "Vzz_1e21_V_per_m2": 44.8, "asymmetry": 0, "Vzz_axis": "along c"}}}, "structure": {"cell": {"a": 7.536, "c": 3.838}, "sites": [["Y", "3f", 0.4073, 0, 0], ["Rh", "1a", 0, 0, 0], ["Ir", "2d", "1/3", "2/3", 0.5], ["Sn", "3g", 0.7392, 0, 0.5]], "relaxed_in": "r²SCAN", "starting_structure": "a calculated one from the Open Quantum Materials Database"}, "ground_state": {"method": "r²SCAN", "program": "dft", "energy_above_hull_meV_per_atom": 0, "magnetic_order": "none"}, "notes_on_the_results": {"notes": ["The parameters are for atoms at rest. Velocities are for the γ ray of 73 keV. The splitting has the sign of eQVzz, for the ground level's tabulated quadrupole moment Q of +751 mb (Stone, IAEA, INDC(NDS)-0833, 2021).", "By Löwdin's projections in the DFT code, Ir's d orbitals hold 8.21 electrons, and dxy + dx²−y² − (dxz + dyz)/2 − dz² is −0.04, with z along the axis of Vzz. These counts move charge from anions to cations, so they compare only between sites with like neighbours, and to about 0.03 electron. A positive imbalance makes Vzz more positive, but uneven p orbitals, which aren't counted, often outweigh it.", "The isomer shift is against Ir metal, from the density at the nucleus by a straight line that is fitted to the measured shifts of 7 sites. So few sites make the known error itself unsure, and five of them are complex ions, which we calculated in salts of our own choice."]}, "run_times": {"this_property": ["r²SCAN single point with electric field gradients (9 atoms, 2,541 k-points): 75 s on 4 vCPUs (Intel Xeon).", "r²SCAN single point with electric field gradients on a coarser k-mesh as a check (9 atoms, 1,377 k-points): 92 s on 4 vCPUs (Intel Xeon).", "r²SCAN single point (9 atoms, 637 k-points): 40 s on 4 vCPUs (AMD EPYC).", "Together these used 14 vCPU-minutes."]}}